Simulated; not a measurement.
{"formula": "SnSe", "space_group": "Pnma", "property": "relaxed structure and ground state", "method": {"name": "PBE", "program": "dft", "in_general": "The crystal is relaxed with density functional theory in a plane-wave PAW code, using PBE, a GGA functional, with spin. DFT starts from a learned potential's guess (PET-MAD or PET-OMat) where that lies near the starting structure, and from the starting structure too where the guess goes far. A few collinear magnetic orders are tried wherever a moment survives, and the relaxation keeps the starting symmetry unless such an order lowers it. All this is at 0 K, for perfectly ordered crystals, without zero-point energy, spin–orbit coupling, a Hubbard U or long-range dispersion forces."}, "values": {"volume_Å3_per_atom": 28.31, "density_g_per_cm3": 5.8, "formation_energy_eV_per_atom": -0.438, "band_gap_eV": 0.62, "least_direct_gap_eV": 0.88, "magnetic_order": "none"}, "structure": {"cell": {"a": 11.79, "b": 4.206, "c": 4.568}, "sites": [["Sn", "4c", 0.1214, 0.25, 0.1164], ["Se", "4c", 0.3548, 0.25, 0.0239]], "relaxed_in": "PBE", "starting_structure": "a calculated one from the Materials Project", "before_relaxation": {"space_group": "Pnma", "cell": {"a": 11.664, "b": 4.126, "c": 4.701}, "sites": [["Sn", "4c", 0.1188, 0.25, 0.1234], ["Se", "4c", 0.3514, 0.25, 0.0092]]}}, "notes_on_the_results": {"notes": ["Relaxed SnSe: space group Pnma, 8 atoms in the primitive cell, 28.31 Å³ per atom, 5.80 g/cm³", "Neighbours: Sn has 5 Se (1 at 2.78, 2 at 2.82 and 2 at 3.44 Å) [SnSe₃ trigonal pyramid; 1 more Se at 3.55 Å]. Se has 5 Sn (1 at 2.78, 2 at 2.82 and 2 at 3.44 Å). The shortest Sn–Sn distance is 3.71 Å.", "The strongest bonds, judged by their lengths, form layers, and the shortest contact between those is Sn–Se at 3.55 Å.", "Formation energy: −0.438 eV per atom, from grey Sn (space group Fd-3m) and trigonal Se (space group P3_121).", "Magnetism: no moments survive from a start with parallel spins.", "Band gap (PBE): 0.62 eV, indirect, from a point near k = (0, 0, 0.33) to a point near k = (0, 0.34, 0). The least direct gap is 0.88 eV, at a point near k = (0, 0.33, 0). Here k is in the reciprocal axes of the conventional cell."]}, "run_times": {"this_calculation": ["PBE single point (8 atoms, 40 k-points, spin-polarised): 27 s on 4 vCPUs (Intel Xeon).", "PBE relaxation, 2 runs (8 atoms): 21 s (80 k-points, 8 steps) and 30 s (168 k-points, 6 steps) on 4 vCPUs (AMD EPYC).", "PBE single point with band energies, 3 runs (8 atoms, 100 k-points): from 16 s (bands at 8 k-points) to 46 s (bands at 125 k-points) on 4 vCPUs (Intel Xeon), summing to 80 s.", "Together these used 11 vCPU-minutes."]}}